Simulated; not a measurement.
{"formula": "Bi12SiO20", "space_group": "I23", "property": "relaxed structure and ground state", "method": {"name": "PBE+D3", "program": "dft", "in_general": "The crystal is relaxed with density functional theory in a plane-wave PAW code, using PBE+D3, with spin. That is PBE, a GGA functional, with the D3(BJ) correction for dispersion forces. DFT starts from a learned potential's guess (PET-MAD or PET-OMat) where that lies near the starting structure, and from the starting structure too where the guess goes far. A few collinear magnetic orders are tried wherever a moment survives, and the relaxation keeps the starting symmetry unless such an order lowers it. All this is at 0 K, for perfectly ordered crystals, without zero-point energy, spin–orbit coupling or a Hubbard U.", "caveats": ["Spin–orbit coupling, which is left out, may narrow this gap. In our tests on 266 insulators with bismuth, pooled over methods from PBE and r²SCAN to hybrids and G₀W₀, it took 0.45 eV off the gap in the median, and up to 1.7."]}, "structure": {"cell": {"a": 10.127}, "sites": [["Bi", "24f", 0.0144, 0.1751, 0.3181], ["Si", "2a", 0, 0, 0], ["O", "8c", 0.1975, 0.1975, 0.1975], ["O", "8c", 0.4053, 0.4053, 0.4053], ["O", "24f", 0.0132, 0.3674, 0.7555]], "relaxed_in": "PBE+D3", "starting_structure": "a measured one from the Crystallography Open Database", "before_relaxation": {"space_group": "I23", "cell": {"a": 10.104}, "sites": [["Bi", "24f", 0.0159, 0.1757, 0.3173], ["Si", "2a", 0, 0, 0], ["O", "8c", 0.1965, 0.1965, 0.1965], ["O", "8c", 0.406, 0.406, 0.406], ["O", "24f", 0.0147, 0.3655, 0.7528]]}}, "values": {"volume_Å3_per_atom": 15.74, "density_g_per_cm3": 9.13, "formation_energy_eV_per_atom": -1.427, "band_gap_eV": 2.43, "least_direct_gap_eV": 2.72, "magnetic_order": "none"}, "measured": ["Measured at an unlisted temperature: a = 10.104 Å (Appl. Phys. A 74, S1016, 2002; COD 1533225). The relaxed volume is 0.7% larger. In the measured cell, the relaxed fractional coordinates put every atom within 0.04 Å of its measured place."], "notes_on_the_results": {"notes": ["Relaxed Bi₁₂SiO₂₀: space group I23, 33 atoms in the primitive cell, 15.74 Å³ per atom, 9.13 g/cm³", "Neighbours: Bi has 5 O (3 at 2.10 to 2.24 and 2 at 2.60 to 2.65 Å) [2 more O at 3.05 to 3.13 Å]. Si has 4 O at 1.66 Å [SiO₄ tetrahedron]. O1 has 3 Bi at 2.23 Å. O2 has 1 Si at 1.66 Å and 3 Bi at 2.65 Å. O3 has 3 Bi (1 at 2.10, 1 at 2.24 and 1 at 2.60 Å, the nearest two 118° apart). The shortest Bi–Bi distance is 3.56 Å and Bi–Si 3.68 Å.", "Formation energy: −1.427 eV per atom, from rhombohedral Bi (space group R-3m), Si (space group Fd-3m) and O₂ molecules.", "Magnetism: no moments survive from a start with parallel spins.", "Band gap (PBE+D3): 2.43 eV, indirect, from Γ to H. The least direct gap is 2.72 eV, at a point near k = (0.6, 0, 0). Spin–orbit coupling, which is left out, may narrow this gap. In our tests on 266 insulators with bismuth, pooled over methods from PBE and r²SCAN to hybrids and G₀W₀, it took 0.45 eV off the gap in the median, and up to 1.7. Here k is in the reciprocal axes of the conventional cell."]}, "run_times": {"this_calculation": ["The learned potential PET-MAD, first guess at the structure, which DFT may not use (33 atoms): 16 s on 4 vCPUs (AMD EPYC).", "PBE+D3 single point (33 atoms, 3×3×3 k-mesh, spin-polarised): 74 s on 4 vCPUs (Intel Xeon).", "PBE+D3 relaxation (33 atoms, 3×3×3 k-mesh, 9 steps): 2.5 min on 4 vCPUs (Intel Xeon).", "PBE+D3 relaxation (33 atoms, 5×5×5 k-mesh, 2 steps): 16 s on 16 vCPUs (AMD EPYC).", "PBE+D3 single point with band energies, 2 runs (33 atoms, 3×3×3 k-mesh): 18 s (bands at 25 k-points) and 31 s (bands at 37 k-points) on 16 vCPUs (AMD EPYC).", "PBE+D3 single point with band energies (33 atoms, 3×3×3 k-mesh, bands at 9 k-points): 52 s on 4 vCPUs (Intel Xeon).", "s-dftd3, D3 dispersion energies at several volumes (33 atoms): 1 s on 4 vCPUs (Intel Xeon).", "Together these used 37 vCPU-minutes."]}}